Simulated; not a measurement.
{"formula": "SrLaPt2Ga2", "space_group": "P-3m1", "property": "orbital make-up of the electronic states", "method": {"name": "r²SCAN, with Löwdin's projections of the states", "program": "our DFT code", "known_error": "In our tests on 61 crystals, our DFT code and VASP agreed within 0.05 eV on a centre and 1 point on a share nine times in ten, but another choice of orbitals often changes a share by 10 to 60% of itself, and typically moves a centre by 0.1 eV, or by 0.3 for an early metal's d and 0.7 for a metal's p."}, "notes": ["Our DFT code projects the states on free atoms' orbitals, made orthogonal by Löwdin's method, and our own script averages over energy, so counts and shares are approximate.", "A shell's centre is the mean energy of the middle 80% of its filled states, over all its element's atoms, and its marks are the means around their 10% and 90% points. Its count includes its share of the bonds, so a formally empty shell has one too.", "Energies are from the Fermi level, and states are counted down to −12 eV, or −17 for La 5d, Ga 4s and Ga 4p. A shell may have gaps between its marks, so its centre is a mean and needn't be a level. Weight in a distant band can pull a mark far out, and the centre too.", "Densities of states are of both spins, and are converged to about 5%, except beside narrow peaks and in dips. Those at the Fermi level are averaged over about 0.1 eV, so beside a steep edge they take in its tail.", "The rest of the states lies in shells that aren't named, such as most elements' outer s, or in no orbital, as between the atoms. Most metals' empty p shells aren't projected on, so their neighbours' counts and shares take in part of that weight.", "The empty d shell of Sr is projected on for the shares, and not for the counts.", "The d shells of Sr and La are wide enough to take in part of the neighbours' states, so their weight in the filled states and at the Fermi level can be too high.", "The f shell of La is empty in the free atom, so its count is mixed in from other states, and its weight in the filled states and at the Fermi level depends much on the projection.", "These states are calculated without spin–orbit coupling, which would split Pt 5d."], "structure": {"cell": {"a": 4.394, "c": 8.439}, "sites": [["Sr", "1a", 0, 0, 0], ["La", "1b", 0, 0, 0.5], ["Pt", "2d", "1/3", "2/3", 0.2697], ["Ga", "2d", "1/3", "2/3", 0.7438]], "relaxed_in": "r²SCAN", "starting_structure": "a calculated one from the Alexandria database"}, "values": {"filled_shells": {"La 5d": {"electrons_per_atom": 2.1, "centre_eV": -2.86, "lower_mark_eV": -6.6, "upper_mark_eV": -0.4}, "La 4f": {"electrons_per_atom": 0.2, "centre_eV": -2.19, "lower_mark_eV": -4.5, "upper_mark_eV": -0.2}, "Pt 5d": {"electrons_per_atom": 9.0, "centre_eV": -3.41, "lower_mark_eV": -4.4, "upper_mark_eV": -2.5}, "Ga 4s": {"electrons_per_atom": 1.4, "centre_eV": -6.53, "lower_mark_eV": -7.9, "upper_mark_eV": -1.8}, "Ga 4p": {"electrons_per_atom": 2.2, "centre_eV": -2.58, "lower_mark_eV": -4.6, "upper_mark_eV": -0.3}}, "states_at_the_fermi_level_per_eV_per_atom": 0.58, "mean_states_per_eV_per_atom_in_ranges_from_the_fermi_level": {"−1.5 to 0 eV": 0.43, "−0.3 to 0 eV": 0.5, "0 to 0.3 eV": 0.67, "0 to 1.5 eV": 0.69}, "shares_at_the_fermi_level_percent": {"Ga 4p": 40, "La 5d": 19, "Pt 5d": 14, "Sr 4d": 12, "La 4f": 3, "Ga 4s": 2, "the rest": 9}, "states_at_the_fermi_level_per_eV_per_atom_of_its_element": {"Sr 4d": 0.41, "La 5d": 0.66, "La 4f": 0.099, "Pt 5d": 0.25, "Ga 4s": 0.043, "Ga 4p": 0.71}}, "ground_state": {"method": "r²SCAN", "program": "our DFT code", "energy_above_hull_meV_per_atom": 19, "magnetic_order": "none"}, "notes_on_the_results": {"notes": ["Within 1.5 eV of the Fermi level the density of states, per eV and atom and averaged over about 0.1 eV, is highest (1.03) at +0.65 eV. It stays above half of that from −0.13 to +1.23 eV. Within 1.5 eV of the Fermi level it is lowest (0.20) at −1.20 eV."]}, "run_times": {"this_property": ["Our DFT code, r²SCAN single point with density of states, 2 runs (6 atoms, 405 k-points, 2,312-point k-mesh for the density of states): 12 to 13 s each on 16 vCPUs (AMD EPYC).", "Of these, the runs added for the analysis of the shells (methods run: r²SCAN) used 3.2 vCPU-minutes.", "Of these, the runs added for the analysis of the Fermi level (methods run: r²SCAN) used 3.5 vCPU-minutes.", "A calculation may also rest on runs that weren't added for it."]}}